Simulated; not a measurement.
{"formula": "RbK2Ag3Bi2", "space_group": "R-3m", "property": "effective masses", "method": {"name": "r²SCAN+rVV10 without spin–orbit coupling or phonons, as the bare bands' conductivity masses, averaged over each edge's carriers at 300 K", "program": "The DFT code and BoltzTraP2 26.3.1", "known_error": "Without spin–orbit coupling, masses in compounds of Tl, Pb, Bi, Po or At can be far off, and in our tests on two lead chalcogenides were about four times the measured ones or more."}, "notes": ["A carrier's mass is the harmonic mean over directions.", "The distance to the next band is the least at one k-point, among the states within 0.1 eV of the edge.", "Spin–orbit coupling on its heavy atoms can change the masses markedly.", "Spin–orbit coupling splits a degenerate valence top, and can make the holes' density-of-states mass lighter.", "Coordinates of k are in the reciprocal axes of the conventional cell.", "The remaining notes are on the crystal's structure and ground state.", "The gap in r²SCAN+rVV10 is typically 20 to 30% too narrow, by our tests.", "With spin–orbit coupling a gap in r²SCAN+rVV10 is usually too narrow, so it needn't be nearer the real one than the gap without."], "structure": {"cell": {"a": 6.173, "c": 23.08}, "sites": [["Rb", "3a", 0, 0, 0], ["K", "6c", 0, 0, 0.4163], ["Ag", "9d", 0.5, 0, 0.5], ["Bi", "6c", 0, 0, 0.2601]], "relaxed_in": "r²SCAN+rVV10", "starting_structure": "a calculated one from the Open Quantum Materials Database"}, "values": {"electron_mass_mₑ": 0.25, "electron_masses_by_direction_mₑ": {"in the ab plane": 0.18, "along c": 1.6}, "electron_density_of_states_mass_mₑ": 0.35, "effective_density_of_conduction_states_at_300_K_per_cm3": 5.1e+18, "conduction_bottom_at": "zone-boundary point k = (0, 0, 1.5)", "distance_to_the_next_conduction_band_eV": 0.86, "hole_mass_mₑ": 0.68, "hole_masses_by_direction_mₑ": {"in the ab plane": 0.94, "along c": 0.44}, "hole_density_of_states_mass_mₑ": 4.4, "effective_density_of_valence_states_at_300_K_per_cm3": 2.3e+20, "valence_top_at": "zone-boundary point k = (0, 0, 1.5)", "distance_to_the_next_valence_band_eV": 0.0}, "ground_state": {"method": "r²SCAN+rVV10", "program": "dft", "energy_above_hull_meV_per_atom": 0, "magnetic_order": "none"}, "notes_on_the_results": {"notes": ["Two bands meet at the valence top, to within 5 meV."]}, "run_times": {"this_property": ["r²SCAN+rVV10 single point with band energies (8 atoms, 49 k-points, bands at 32 k-points): 15 s on 4 vCPUs (Intel Xeon).", "r²SCAN+rVV10 single point with band energies, 5 runs (8 atoms, 49 k-points): from 8 s (bands at 263 k-points) to 13 s (bands at 320 k-points) on 16 vCPUs (AMD EPYC), summing to 55 s.", "BoltzTraP2, band interpolation and Boltzmann transport (8 atoms, 6 bands, 727 irreducible k-points): 22 s on 4 vCPUs (AMD EPYC).", "Together these used 17 vCPU-minutes."]}}